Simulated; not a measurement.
{"formula": "LaY7O12", "space_group": "C2/c", "property": "thermal expansion", "method": {"name": "the quasi-harmonic approximation to first order (Grüneisen's relation), by finite displacements in r²SCAN", "program": "The DFT code for the forces and stresses, with our own scripts for the phonons and their sums", "known_error": "In our test of r²SCAN on 31 insulators without moments, mostly simple and all bonded in three dimensions, the mean coefficient near 300 K was typically 9% from the measured one, and nine in ten were within 20%, while the seven whose axes were compared, all uniaxial, were typically 1 × 10⁻⁶/K off along an axis and 4 at worst, which a crystal that expands more may exceed."}, "notes": ["The phonons are frozen waves at 2 special wavevectors, in supercells of up to 80 atoms, with the crystal pulled and pushed by up to 0.8%.", "The modes and the stiffness are kept as at 0 K, so above 300 K a real crystal's coefficient usually rises further than these do.", "The full quasi-harmonic approximation, which lets the crystal soften as it swells and here, as a simplification, takes each frequency as a straight line in the strain, tends to overshoot in insulators.", "The middle third of the modes may mix unlike ones, so its mean frequency may be that of none of them.", "The listed modes are at the volume of 0 K, and their Grüneisen parameters are for pressure from all sides. A single mode's is less sure than a group's, above all at a low frequency.", "Left out are defects, melting and other changes of phase, and any anharmonicity beyond the modes' shift with strain.", "A mean coefficient is over the directions, and at one temperature unless a range is named. The bulk moduli are Reuss's bound. Those at 0 and 300 K are the static lattice's at those temperatures' volumes, so they have only the softening that comes from swelling. The modes are grouped by frequency, and their Grüneisen parameters are weighted by heat capacity. Those, the thermal pressures and any compliances are at the volume of 0 K with zero-point motion, and the mean coefficient is the thermal pressure over three times the modulus there.", "Wavevectors q are in the reciprocal axes of the conventional cell.", "The remaining notes are on the crystal's structure and ground state.", "The gap in r²SCAN is typically 20 to 30% too narrow, by our tests."], "values": {"mean_linear_expansion_at_300_K_1e-6_per_K": 6.6, "expansion_by_axis_at_300_K_1e-6_per_K": {"a": 6.4, "b": 6.3, "c": 6.7}, "principal_expansions_at_300_K_1e-6_per_K": [6.3, 6.4, 7.1], "mean_linear_expansion_by_temperature_1e-6_per_K": {"100 K": 2.1, "200 K": 5.2, "300 K": 6.6, "400 K": 7.3, "500 K": 7.6, "700 K": 7.9, "1000 K": 8.1, "1300 K": 8.2}, "mean_linear_expansion_from_300_to_1000_K_1e-6_per_K": 7.7, "fully_quasi_harmonic_expansion_at_300_K_1e-6_per_K": 6.8, "mean_gruneisen_parameter_at_300_K": 1.28, "mean_frequency_by_third_of_the_modes_cm-1": {"lowest": 151, "middle": 304, "highest": 469}, "gruneisen_parameter_by_third_of_the_modes": {"lowest": 0.8, "middle": 1.6, "highest": 1.5}, "part_of_mean_expansion_by_third_of_the_modes_1e-6_per_K": {"lowest": 1.7, "middle": 2.9, "highest": 2.1}, "thermal_pressure_at_300_K_MPa_per_K": 2.8, "zero_point_swelling_percent_of_volume": 0.6, "volume_at_300_K_Å3_per_atom": 15.47, "density_at_300_K_g_per_cm3": 5.11, "static_bulk_modulus_GPa": 145, "bulk_modulus_at_0_K_GPa": 142, "bulk_modulus_at_300_K_GPa": 141, "heat_capacity_at_constant_pressure_at_300_K_J_per_K_mol_atoms": 20.6, "specific_heat_at_300_K_J_per_g_K": 0.432, "calculated_wavevectors": [{"at": "q = (1/2, 1/2, 0)", "percent_of_zone": 50.0, "modes_as_cm-1_and_gruneisen_parameter": [[59, -1.6], [68, -0.6], [73, -0.7], [82, -0.1], [84, 0.7], [92, -0.4], [104, 0.1], [105, 0.2], [118, 0.7], [120, 0.3], [124, 0.2], [126, 0.6], [128, 0.7], [130, 1.0], [134, 1.0], [139, 1.1], [139, 0.8], [146, 1.1], [148, 1.3], [151, 0.8], [151, 1.0], [154, 1.2], [159, 1.2], [160, 1.1], [164, 0.9], [169, 1.0], [169, 1.4], [172, 1.08], [181, 1.11], [183, 1.17], [189, 0.98], [192, 1.12], [202, 1.69], [206, 1.78], [208, 1.63], [218, 1.71], [220, 1.47], [223, 1.5], [231, 1.6], [236, 1.75], [237, 1.83], [245, 1.66], [248, 1.44], [251, 1.32], [254, 1.44], [255, 1.55], [258, 1.42], [263, 1.72], [265, 1.67], [268, 1.64], [271, 1.61], [274, 1.56], [279, 1.66], [282, 1.72], [286, 1.68], [289, 1.39], [290, 1.74], [298, 1.9], [301, 1.96], [303, 1.64], [307, 1.69], [312, 1.79], [313, 1.77], [315, 2.08], [318, 1.79], [324, 1.63], [325, 1.85], [327, 1.65], [330, 1.52], [336, 1.48], [338, 1.42], [340, 1.58], [344, 1.66], [347, 1.78], [353, 1.49], [354, 1.52], [357, 1.56], [362, 1.66], [363, 1.49], [365, 1.71], [366, 1.84], [369, 1.28], [374, 1.17], [375, 1.7], [381, 1.46], [384, 1.51], [385, 1.75], [386, 1.51], [388, 1.84], [388, 1.6], [395, 1.92], [401, 1.24], [424, 1.42], [424, 1.18], [429, 1.81], [436, 1.6], [436, 1.73], [439, 1.68], [446, 1.78], [451, 1.68], [454, 1.67], [460, 1.71], [460, 1.67], [467, 1.69], [506, 1.11], [511, 1.1], [521, 1.06], [526, 1.1], [536, 1.29], [537, 1.14], [542, 1.25], [551, 1.3], [558, 1.27], [559, 1.3], [562, 1.33], [569, 1.32], [577, 1.32], [585, 1.35], [594, 1.35], [598, 1.29]]}, {"at": "q = (1/2, 1/2, 1/2)", "percent_of_zone": 50.0, "modes_as_cm-1_and_gruneisen_parameter": [[61, -1.4], [65, -0.8], [75, -0.7], [81, 0.6], [85, 0.1], [95, -0.4], [98, 0.1], [110, 0.2], [116, 0.5], [118, 0.4], [121, 0.6], [125, 0.6], [128, 0.6], [132, 0.9], [135, 0.9], [138, 1.2], [144, 1.1], [146, 1.1], [149, 1.0], [151, 0.7], [152, 1.0], [154, 1.1], [157, 1.2], [160, 1.2], [166, 1.1], [168, 1.0], [170, 1.1], [171, 1.25], [180, 1.2], [183, 1.03], [187, 1.16], [190, 0.98], [203, 1.53], [206, 1.72], [211, 1.75], [213, 1.7], [221, 1.58], [223, 1.43], [233, 1.71], [236, 1.63], [240, 1.84], [241, 1.63], [250, 1.5], [251, 1.34], [253, 1.45], [256, 1.45], [261, 1.63], [263, 1.5], [264, 1.77], [267, 1.74], [268, 1.7], [276, 1.58], [279, 1.58], [281, 1.78], [285, 1.53], [289, 1.63], [294, 1.57], [298, 1.6], [304, 1.69], [304, 1.91], [308, 1.67], [311, 1.88], [313, 2.03], [315, 1.67], [319, 1.88], [319, 1.76], [326, 1.75], [326, 1.59], [335, 1.71], [335, 1.64], [338, 1.44], [339, 1.65], [345, 1.54], [350, 1.67], [350, 1.81], [352, 1.47], [358, 1.81], [361, 1.51], [362, 1.37], [364, 1.62], [367, 1.53], [368, 1.65], [374, 1.16], [374, 1.29], [381, 1.7], [383, 1.58], [384, 1.64], [385, 1.67], [386, 1.88], [395, 1.33], [397, 1.85], [398, 1.5], [421, 1.31], [425, 1.29], [430, 1.82], [435, 1.55], [436, 1.62], [441, 1.75], [447, 1.78], [449, 1.68], [454, 1.74], [459, 1.66], [463, 1.69], [464, 1.66], [508, 1.16], [510, 1.07], [521, 1.02], [527, 1.15], [533, 1.16], [537, 1.28], [548, 1.26], [550, 1.24], [553, 1.3], [562, 1.3], [564, 1.33], [565, 1.31], [578, 1.33], [585, 1.32], [592, 1.34], [600, 1.32]]}]}, "structure": {"cell": {"a": 15.083, "b": 10.706, "c": 10.697, "beta": 134.75}, "sites": [["La", "4a", 0, 0, 0], ["Y", "4b", 0, 0.5, 0], ["Y", "4e", 0, 0.2235, 0.25], ["Y", "4e", 0, 0.7151, 0.25], ["Y", "8f", 0.2194, 0.2513, 0.721], ["Y", "8f", 0.2463, 0.4982, 0.5269], ["O", "8f", 0.0967, 0.3718, 0.4577], ["O", "8f", 0.1067, 0.1333, 0.7555], ["O", "8f", 0.1278, 0.3584, 0.0296], ["O", "8f", 0.1333, 0.1453, 0.2381], ["O", "8f", 0.1407, 0.404, 0.7699], ["O", "8f", 0.1463, 0.107, 0.5146]], "relaxed_in": "r²SCAN", "starting_structure": "an ordered model of a disordered alloy, made by putting other elements into a structure from the Materials Project or the Crystallography Open Database and relaxing it with the learned potential PET-OMat"}, "ground_state": {"method": "r²SCAN", "program": "dft", "energy_above_hull_meV_per_atom": 13, "magnetic_order": "none"}, "notes_on_the_results": {"notes": ["As a check, a set that samples the zone more coarsely (one special wavevector, in a supercell of 80 atoms) gives a mean coefficient of 6.6 × 10⁻⁶/K and a mean Grüneisen parameter of 1.27. In one direction the two sets' coefficients differ by up to 0.2 × 10⁻⁶/K. Both sets were chosen by the learned potentials PET-MAD and PET-OMat, which give 7.1 and 8.5 × 10⁻⁶/K for the mean coefficient, on structures that the potentials relaxed and DFT didn't.", "In the coarser set of wavevectors, the Grüneisen parameters of the groups of modes differ by up to 0.08, and their mean frequencies by up to 1%.", "Modes with a negative Grüneisen parameter cancel 3% of what the rest adds to the mean coefficient. In the coarser set that share is 3%.", "In so low a symmetry the expansion's principal directions needn't be the cell's axes. That of the lowest coefficient lies at 90° to a, 0° to b and 90° to c, and that of the highest at 85° to a, 90° to b and 50° to c. At the rate that holds at 300 K, β changes by −0.02° for each 1000 K.", "In DFT the crystal has no imaginary mode at the wavevectors that were calculated for these numbers, near the volume that zero-point motion gives it. It is stable throughout the zone in the learned potentials PET-MAD and PET-OMat, on structures that the potentials relaxed and DFT didn't.", "A separate calculation of its harmonic spectrum, by frozen waves, found no imaginary mode at its own wavevectors."]}, "run_times": {"this_property": ["The learned potential PET-MAD, relaxation, and quasi-harmonic phonons in supercells (40-atom unit cell): 7.4 min on 16 vCPUs (Intel Xeon).", "The learned potential PET-OMat, relaxation, and quasi-harmonic phonons in supercells (40-atom unit cell): 6.5 min on 16 vCPUs (Intel Xeon).", "r²SCAN single point, 1356 runs: from 10 s (40 atoms, 32 k-points) to 2.6 min (80 atoms, 12 k-points) on 16 vCPUs, summing to 16 h.", "Together these used 257 vCPU-hours."]}}